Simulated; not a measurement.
{"formula": "WCoB", "space_group": "Pnma", "property": "surface energy and work function", "of": {"face": "(1 0 0)", "termination": "B, with Co at 0.50 Å beneath it as cut"}, "method": {"name": "r²SCAN on a slab", "program": "dft", "known_error": "In our r²SCAN tests, work functions were 0.2 eV too low on average and up to 0.7 (37 faces of 16 crystals), and five elements' mean surface energies within 21% of measurement; compounds' are untested."}, "notes": ["The slab has no spin, so any moment that Co would take up at the face is left out.", "The surface stress is rough: in our test on one face of a metal, it went from 0.8 to 1.9 N/m with the mesh and the thickness.", "The cut breaks 28.2 W–B (2.36 to 2.41 Å), 28.2 W–Co (2.60 to 2.67 Å), 9.4 Co–B (2.20 Å) and 9.4 W–W (3.01 Å) bonds per nm², for the two new faces together.", "The slab is bare and stoichiometric. A learned potential (PET-OMat) chose its cut and starting positions, from which r²SCAN relaxed it. A reconstruction may have been missed, and no other thickness was tried.", "The values leave out spin–orbit coupling."], "values": {"surface_energy_J_per_m2": 3.95, "work_function_eV": 5.35, "tensile_surface_stress_averaged_over_directions_N_per_m": 4.2, "outer_atoms_move_out_from_slab_middle_A": {"B": -0.23}}, "structure": {"cell": {"a": 5.696, "b": 3.232, "c": 6.572}, "sites": [["W", "4c", 0.027, 0.25, 0.1748], ["Co", "4c", 0.1425, 0.25, 0.5583], ["B", "4c", 0.2707, 0.25, 0.8748]], "relaxed_in": "r²SCAN", "starting_structure": "a measured one from the Crystallography Open Database", "slab": {"atoms": 24, "thickness_A": 11.4, "surface_cell": {"a": 3.23, "b": 6.57, "gamma": 90.0}}}, "ground_state": {"method": "r²SCAN", "program": "dft", "energy_above_hull_meV_per_atom": 0, "magnetic_order": "none"}, "run_times": {"this_property": ["The learned potential PET-OMat, first guess at the structure, which DFT may not use (12 atoms): 9 s on 4 vCPUs (Intel Xeon).", "The learned potential PET-OMat, screening and relaxations of candidate slabs, 3 runs (at most 112 atoms): from 41 s (1 face) to 3.5 min (13 faces) on 16 vCPUs (AMD EPYC), summing to 5.0 min.", "r²SCAN relaxation in a fixed cell (60 atoms, 30 k-points, cell with vacuum, 6 steps): 70 s on 16 vCPUs (AMD EPYC).", "r²SCAN relaxation in a fixed cell (24 atoms, 84 k-points, cell with vacuum, 5 steps): 1.8 min on 4 vCPUs (Intel Xeon Platinum 8375C).", "r²SCAN single point, 3 runs: from 23 s (12 atoms, 1,953 k-points) to 3.8 min (60 atoms, 63 k-points, cell with vacuum) on 16 vCPUs, summing to 4.6 min.", "r²SCAN single point (12 atoms, 1,700 k-points): 51 s on 4 vCPUs (Intel Xeon 6975P-C).", "r²SCAN relaxation in a fixed cell (24 atoms, 72 k-points, cell with vacuum, 6 steps): 52 s on 16 vCPUs (Intel Xeon).", "r²SCAN single point, 2 runs: 20 s (12 atoms, 1,836 k-points) and 34 s (24 atoms, 153 k-points, cell with vacuum) on 16 vCPUs.", "Together these used 3.5 vCPU-hours.", "These runs were for 3 cuts of its faces together."]}}